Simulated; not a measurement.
{"formula": "CaZnOS", "space_group": "P6_3mc", "property": "point defect", "of": {"defect": "Al on Zn's site"}, "method": {"name": "HSE06 supercell at one k-point, with the atoms held where r²SCAN left them after a search in PBEsol, and corrected for its size", "program": "VASP 6.6.1, with our DFT code for the band gap and the permittivities, and pydefect 0.10.1 for the correction"}, "notes": ["Charges from +1 to −1 were calculated, in a supercell of 56 atoms whose images lie 9.9 Å apart. There, at one mean-value k-point, away from Γ, VASP relaxed eleven defect structures with PBEsol, and then, with r²SCAN, the best at each charge that the defect held. A relaxation stops, often at its first step in the second functional, once it is predicted to gain under 4 meV more in the first or 8 meV in the second, and that gain is counted. One that runs out of steps may have up to 50 meV left. The size correction (after Kumagai and Oba) uses a static permittivity of 10.3.", "Only the nearest neighbours are listed, so longer bonds may be left out.", "The remaining notes are on the crystal's structure and ground state.", "The gap in r²SCAN is typically 20 to 30% too narrow, by our tests."], "caution": "Some of these results are doubtful; see the notes after them.", "values": {"host_band_gap_eV": 4.04, "stable_charges": [1, -1], "further_charges_may_be_stable": true, "transition_levels": [{"charges": "+1/-1", "above_valence_band_eV": 4.0, "below_conduction_band_eV": 0.04}]}, "structure": {"cell": {"a": 3.75, "c": 11.333}, "sites": [["Ca", "2b", "1/3", "2/3", 0], ["Zn", "2a", 0, 0, 0.229], ["O", "2a", 0, 0, 0.0616], ["S", "2b", "1/3", "2/3", 0.3107]], "relaxed_in": "r²SCAN", "starting_structure": "a calculated one from the Materials Project"}, "ground_state": {"method": "r²SCAN", "program": "our DFT code", "energy_above_hull_meV_per_atom": 5, "magnetic_order": "none"}, "notes_on_the_results": {"notes": ["VASP then ran HSE06 on four of the defect's structures and on the perfect cell, with the atoms held. Those are the states that were stable in r²SCAN or might become so, and the hybrid hasn't tested any other charge. The valence-band top is the perfect cell's highest level, moved by r²SCAN's step from its k-point to the true top, and the gap of 4.0 eV is HSE06's by our DFT code.", "As the Fermi level rises through the gap, the defect's charge goes from +1 to −1. (+1/−1) lies 4.00 eV above the valence-band top and 0.04 eV below the conduction-band bottom. It takes more than one electron at once, but there the charge 0 lies 0.00 eV higher by a hydrogen-like estimate, so near that a negative U isn't shown.", "Counting from the valence-band top, the study from r²SCAN's energies, in the same gap, has (+1/−1) at 3.89 eV.", "At a charge of +1, it has 1 O at 1.72 Å and 3 S at 2.26 Å, where Zn had 1 O at 1.90 Å and 3 S at 2.35 Å. At a charge of −1, it has 1 O at 1.76 Å and 2 S at 2.34 to 2.36 Å, where Zn had 1 O at 1.90 Å and 3 S at 2.35 Å (of which 1 S is now 2.57 Å away), and lies 0.4 Å off the site, and one Zn atom has moved 1.2 Å towards the defect's site.", "The level (+1/−1) lies so near the conduction-band bottom that the charge −1 may not be stable. HSE06 often makes so wide a gap too narrow, by a few tenths of an eV or, in the widest, by over 2 eV, so levels may lie further from one edge or both than is given, and one just inside the true gap may be missed."], "on_the_method": {"known_error": "Twenty donors' levels were 0.13 eV from measured ones on average, but the eight deeper than 0.1 eV were 0.3 off and the worst 1.2."}}, "run_times": {"this_property": ["Our DFT code, r²SCAN single point (8 atoms, 72 k-points): 8 s on 4 vCPUs (Intel Xeon Platinum 8223CL).", "Our DFT code, HSE06 single point (8 atoms, 50 k-points): 16 s on 16 vCPUs (Intel Xeon).", "Our DFT code, r²SCAN single point with band energies (8 atoms, 192 k-points, bands at 4 k-points): 11 s on 4 vCPUs (Intel Xeon).", "Our DFT code, r²SCAN DFPT Γ-point phonons, permittivity and Born charges with their ground state (8 atoms, 72 k-points, further k-points of its own for the field's response): 42 s on 4 vCPUs (AMD EPYC).", "pydefect, finite-size charge corrections, 18 runs: 2 to 4 s each on 4 vCPUs, summing to 49 s.", "Its runs, timed or not, include those on the perfect crystal, and the semilocal search for the defect's structures."]}}